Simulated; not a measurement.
{"formula": "TaNb2VTe8", "space_group": "R3m", "property": "plasma frequency and Fermi velocity", "method": {"name": "r²SCAN+rVV10", "program": "The DFT code and BoltzTraP2 26.3.1", "known_error": "In our tests on 28 metals, its plasma frequencies missed the measured ones by 13% in the median and were mostly too high, most of all in the magnets Fe and FeSn, at 1.7 and 2.6 times the measured."}, "notes": ["BoltzTraP2 interpolated the bands from 228 irreducible k-points. The sums over the Fermi surface are at 300 K, without spin–orbit coupling. The plasma frequency is Drude's, unscreened. All electrons are taken to have one mean free path λ, which isn't calculated. Correlations that make electrons heavier are left out.", "These are the figures of the magnetic order that is given, and can change much with that order.", "The remaining notes are on the crystal's structure and ground state.", "r²SCAN+rVV10 can give a metal moments that are too large, or that the real one lacks, and can choose the wrong order."], "caution": "The crystal's structure or ground state is in some doubt; see the notes after the results.", "structure": {"cell": {"a": 3.686, "c": 83.108}, "sites": [["Ta", "3a", 0, 0, 0], ["Nb", "3a", 0, 0, 0.249], ["Nb", "3a", 0, 0, 0.7511], ["V", "3a", 0, 0, 0.5002], ["Te", "3a", 0, 0, 0.0624], ["Te", "3a", 0, 0, 0.1064], ["Te", "3a", 0, 0, 0.3115], ["Te", "3a", 0, 0, 0.3552], ["Te", "3a", 0, 0, 0.5605], ["Te", "3a", 0, 0, 0.6045], ["Te", "3a", 0, 0, 0.8131], ["Te", "3a", 0, 0, 0.8541]], "relaxed_in": "r²SCAN+rVV10", "starting_structure": "a calculated one, made by putting other elements into a structure from the Materials Project or the Crystallography Open Database and relaxing it with the learned potential PET-OMat"}, "values": {"plasma_frequency_eV": 1.7, "rms_fermi_velocity_1e5_m_per_s": 2.73, "resistivity_times_mean_free_path_1e-16_ohm_m2": 51.9, "lowest_plasma_frequency_eV": 1.11, "highest_plasma_frequency_eV": 1.93, "resistivity_times_mean_free_path_along_best_axis_1e-16_ohm_m2": 38.5, "resistivity_times_mean_free_path_along_worst_axis_1e-16_ohm_m2": 170, "spin_polarisation_of_current_percent": -24}, "ground_state": {"method": "r²SCAN+rVV10", "program": "dft", "energy_above_hull_meV_per_atom": 45, "magnetic_order": "ferromagnetic", "kind_of_order_is_decided_in_this_method": false}, "notes_on_the_results": {"notes": ["The plasma frequency is 1.93 eV in the ab plane and 1.11 along c, with a root mean square of 1.70.", "The resistivity times λ is 38.5 × 10⁻¹⁶ Ω m² in the ab plane and 170 along c, with a harmonic mean of 51.9.", "The mean plasma frequency is 1.05 eV for the majority spin and 1.34 eV for the minority spin, which add in squares. In these sums the two spins have 0.17 and 0.24 states per eV and atom, with root-mean-square velocities of 2.62 and 2.81 × 10⁵ m/s. With one relaxation time, the current's spin polarisation is 24%, in favour of the minority spin.", "The remaining notes are on the crystal's structure and ground state.", "The magnetic order is undecided, since the lowest states are too close to rank with confidence."]}, "run_times": {"this_property": ["r²SCAN+rVV10 single point with band energies, 5 runs (12 atoms, 392 k-points, spin-polarised): from 44 s (bands at 33 k-points) to 2.7 min (bands at 320 k-points) on 16 vCPUs (AMD EPYC), summing to 8.2 min.", "BoltzTraP2, band interpolation and Boltzmann transport, 3 runs (12 atoms): from 3 s (13 bands, 33 irreducible k-points) to 5 s (14 bands, 228 irreducible k-points) on 4 vCPUs (AMD EPYC), summing to 12 s.", "Together these used 2.2 vCPU-hours."]}}